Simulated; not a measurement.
{"what": "The least recoil energy that knocks H off a surface, as in sputtering and in the ion step of plasma atomic layer etching", "surface": "Si(110), with one H on each top Si atom, then modified (added HCl: 2 in the cell, or 1.6 per nm²)", "kick": "It's given to the H atom, along the outward normal.", "series": "Other records change the material, its ending, the modifier, its coverage, the kicked atoms or the angle.", "method": "Born–Oppenheimer molecular dynamics in plane-wave PAW DFT, with r²SCAN in VASP, a cutoff of 400 eV and no dipole correction. It has a shifted 2×2 mesh, Gaussian smearing of 0.08 eV, whose free energy it follows, and the PAW files Cl, H and Si.", "search": "The kicked atoms are given one common velocity, and the rest start still, at 0 K. Velocity Verlet moves them on VASP's forces, with no thermostat and a time step that keeps each move under about 0.1 Å. As bonds stretch, the electrons are solved again from spin-polarised starts, and a lower state is taken. A trial near the threshold then goes back to about where that state became the lower. The energy that it still gains is added to the outward motion of the kicked atoms and their ligands. A trial ends once the leading atom has turned back, or has come clear, with whatever it carries, by 2.5 Å more than the covalent radii's sum and at least 4 Å, or by 0.8 Å less once it's over the whole slab and pulled by under 0.2 eV/Å. One that does neither in 1.6 ps or 700 steps, or that nears the slab's next image, counts as not leaving. One that is clear counts as leaving if it has energy to spare. That is its kinetic energy along the normal, less the binding that remains and the numerical drift of the total energy, of which a hot molecule, or one with atoms that weren't kicked, is charged only its rise's share. The binding comes from the slab and the fragment calculated apart, each neutral and as it stands. Kicks are tried until one that takes it off and one that doesn't lie within 6%. That assumes that a stronger kick never does less, which can fail where the atom runs into others or can take them with it. Where that seemed likely, a weaker kick was tried too.", "limits": "This is one site and one direction, and counts only the first flight. What leaves is taken to be neutral, and the electrons stay in their lowest state that was found. Their total spin is free to change, which a real flight may be too quick for, and would then cost more. There are no vibrations, which would spread the threshold, and no spin–orbit coupling, which would lower it for a heavy open-shell atom. It isn't the ion energy at which sputtering begins, since an ion passes on only part of its energy, and that has to be turned outwards.", "check_against_measurements": "Three thresholds in r²SCAN were checked against electron-beam damage. A threshold's largest part is the energy to free an atom, which was checked by 24 elements' cohesive energies, without zero-point or spin–orbit terms. In r²SCAN those are a mean of 0.36 eV (6%) off, and the differences between elements 0.51 eV (25%), of which 94% have the right sign. The three thresholds meet the marks that were set beforehand, but those differences miss theirs, of 20%, so a comparison between elemental solids is rough. Its bonds to other elements weren't checked.", "slab": "Cl₂H₂₆Si₆₀, over 125 Å². The slab was cut from the bulk crystal, with 5 atomic layers and an H-capped back. The lowest layer and its H are held. The modified layer is the lowest, in r²SCAN+rVV10 in our DFT code, of those that learned potentials proposed after 4,700 trial structures. A plasma leaves a layer that is less ordered, and often thicker. Its lattice is r²SCAN+rVV10's, from our DFT code. Its free atoms were relaxed in r²SCAN in VASP, to a largest force of 0.03 eV/Å.", "threshold_in_r²SCAN": {"eV": 3.98, "between_eV": [3.873, 4.086], "found": "as the middle of those two kicks, to within 2.7%", "the_H_leaves_just_above_it_as": "H", "ratio_to_the_frozen_removal_energy": 1.08}, "the_kicked_atoms": {"about": "In r²SCAN, before the kick. Bonds are judged by distance, up to 1.25 times the covalent radii's sum, but none is counted between a compound's cations, and only one for an H on a non-metal. Bader's charges scatter by about 0.1 e between like atoms, and divide a bond between the host's own atoms unreliably.", "kicked_mass_Da": 1.0, "depth_of_the_H_under_the_highest_atom_Å": 1.12, "bonds_to_the_rest_Å": {"H–Si": [1.48]}, "Bader_charges_e": {"the_kicked_H": -0.61, "mean_of_the_atoms_that_hold_it": {"Si": 1.86}}, "the_slab's_gap_on_these_k_points_eV": 2.14}, "frozen_removal_energy": {"about": "The energy to take the kicked atoms far away with every atom frozen, theirs and the slab's, as single points on the r²SCAN structure. The slab and the free atoms are each neutral, and each the lowest that a few starting spins led to. The other methods start from r²SCAN's electronic states, and only rVV10 has long-range dispersion. Nothing relaxes, so it's more than a desorption energy.", "eV": {"r²SCAN": 3.69, "r²SCAN+rVV10": 3.71, "PBEsol": 3.67, "RPBE": 3.48, "HSE06": 3.67}, "the_methods": "agree that it costs energy", "spread_eV": 0.22, "spread_%_of_r²SCAN's": 6.0, "moments_in_r²SCAN_μB": {"free H": 1, "the slab that is left": 1.0}}, "trials_in_r²SCAN": [{"kick_eV": 3.873, "outcome": "the H turned back", "after_fs": 27, "steps_calculated": 33, "highest_rise_Å": 2.29, "gained_by_changes_of_spin_state_eV": 0.01, "drift_of_the_total_energy_%_of_the_kick": 0.1}, {"kick_eV": 4.086, "outcome": "H leaves", "after_fs": 36, "steps_calculated": 47, "highest_rise_Å": 3.48, "kinetic_energy_along_the_normal_eV": 0.11, "binding_that_remains_eV": 0.03, "spare_eV": 0.09, "gained_by_changes_of_spin_state_eV": 0.01, "drift_of_the_total_energy_%_of_the_kick": -0.2}, {"kick_eV": 5.462, "outcome": "H leaves", "after_fs": 15, "steps_calculated": 45, "highest_rise_Å": 3.35, "kinetic_energy_along_the_normal_eV": 1.62, "binding_that_remains_eV": 0.03, "spare_eV": 1.6, "gained_by_changes_of_spin_state_eV": 0.04, "drift_of_the_total_energy_%_of_the_kick": -0.1}], "the_slowest_flight_that_left": {"about": "In r²SCAN, after the kick of 4.086 eV. The rise, the kinetic energy and the pull are along the normal, for the centre of mass of the kicked atoms with any ligands that hung on them, less any that have broken away. Their moment is that within the PAW spheres, which hold only part of it.", "columns": ["fs", "rise_Å", "kinetic_energy_eV", "the_cell's_potential_energy_eV", "pull_back_eV_per_Å", "moment_μB"], "rows": [[1.95, 0.54, 3.77, 0.31, 1.27, 0.0], [4.07, 1.07, 2.7, 1.33, 2.65, 0.0], [6.24, 1.5, 1.48, 2.44, 2.9, 0.0], [10.89, 2.06, 0.42, 3.4, 0.91, 0.32], [17.52, 2.53, 0.18, 3.67, 0.22, 0.36], [27.1, 3.03, 0.13, 3.79, 0.04, 0.38]], "hardest_pull_eV_per_Å": 2.92, "at_a_rise_of_Å": 1.42, "as_H_comes_clear": {"angle_from_the_normal_deg": 7, "kinetic_energy_of_its_sideways_motion_eV": 0.0, "kinetic_energy_of_the_slab_eV": 0.09, "largest_move_of_an_atom_of_the_slab_Å": 0.25}}, "least_energy_of_a_particle_that_could_give_the_kick": {"about": "By the kinematics of one elastic head-on collision, from the r²SCAN threshold. They hold only for one direct hit from behind the atom, as by an electron that has crossed a thin foil, and aren't thresholds for a plasma's ions.", "an_ion_eV": {"He": 6.19, "Ne": 22.0, "Ar": 41.4, "Kr": 84.7, "Xe": 132.0}, "an_electron_keV": 1.83}, "tests_of_the_method": {"The frozen removal energy in r²SCAN on a Γ-centred 3×3 mesh": {"eV": 3.69, "difference_eV": 0.0, "difference_%": 0.0}}, "structure": {"about": "In Å, with atoms counted from 0.", "cell": [[11.531, 0.0, 0.0], [0.0, 10.872, 0.0], [0.0, 0.0, 26.1]], "symbols": ["Si", "Si", "Si", "Si", "Si", "Si", "Si", "Si", "Si", "Si", "Si", "Si", "H", "H", "H", "H", "H", "H", "H", "H", "H", "H", "H", "H", "Si", "Si", "Si", "Si", "Si", "Si", "Si", "Si", "Si", "Si", "Si", "Si", "Si", "Si", "Si", "Si", "Si", "Si", "Si", "Si", "Si", "Si", "Si", "Si", "Si", "Si", "Si", "Si", "Si", "Si", "Si", "Si", "Si", "Si", "Si", "Si", "Si", "Si", "Si", "Si", "Si", "Si", "Si", "Si", "Si", "Si", "Si", "H", "H", "H", "H", "H", "H", "H", "H", "H", "H", "H", "H", "Si", "Cl", "H", "Cl", "H"], "positions": [[9.609, 4.077, 3.214], [9.609, 9.513, 3.214], [1.922, 4.077, 3.214], [1.922, 9.513, 3.214], [5.766, 4.077, 3.214], [5.766, 9.513, 3.214], [7.687, 0.0, 3.214], [7.687, 5.436, 3.214], [0.0, 0.0, 3.214], [0.0, 5.436, 3.214], [3.844, 0.0, 3.214], [3.844, 5.436, 3.214], [9.609, 3.203, 2.0], [9.609, 8.639, 2.0], [1.922, 3.203, 2.0], [1.922, 8.639, 2.0], [5.766, 3.203, 2.0], [5.766, 8.639, 2.0], [7.687, 0.874, 2.0], [7.687, 6.31, 2.0], [0.0, 0.874, 2.0], [0.0, 6.31, 2.0], [3.844, 0.874, 2.0], [3.844, 6.31, 2.0], [0.0, 6.796, 5.136], [0.0, 1.357, 5.128], [3.844, 6.799, 5.123], [3.84, 1.357, 5.128], [7.687, 6.799, 5.123], [7.691, 1.357, 5.128], [9.612, 2.719, 5.128], [9.611, 8.155, 5.136], [1.919, 2.719, 5.128], [1.92, 8.155, 5.136], [5.766, 2.711, 5.122], [5.766, 8.154, 5.125], [1.918, 9.507, 7.066], [1.923, 4.091, 7.04], [5.766, 9.507, 7.046], [5.766, 4.071, 7.035], [9.613, 9.507, 7.066], [9.608, 4.091, 7.04], [0.0, 5.45, 7.07], [0.0, -0.002, 7.049], [3.85, 5.436, 7.035], [3.841, -0.009, 7.043], [7.681, 5.435, 7.035], [7.691, -0.009, 7.043], [3.834, 1.359, 8.95], [3.848, 6.781, 8.96], [7.697, 1.359, 8.95], [7.683, 6.78, 8.959], [0.0, 1.408, 8.926], [0.0, 6.8, 9.017], [1.929, 8.149, 8.994], [1.931, 2.738, 8.954], [5.766, 8.15, 8.967], [5.766, 2.698, 8.942], [9.602, 8.149, 8.994], [9.6, 2.738, 8.955], [5.766, 4.045, 10.851], [5.766, 9.547, 10.857], [9.595, 4.075, 10.886], [9.37, 9.323, 11.019], [1.937, 4.075, 10.885], [2.163, 9.323, 11.02], [3.869, 10.893, 10.871], [3.867, 5.408, 10.869], [7.664, 10.893, 10.871], [7.664, 5.409, 10.869], [0.0, 5.402, 10.92], [5.766, 3.177, 12.066], [0.001, 0.576, 10.161], [1.932, 3.176, 12.076], [0.914, 9.932, 11.516], [10.62, 9.932, 11.513], [3.932, 6.274, 12.077], [7.599, 6.275, 12.077], [2.589, 8.311, 12.029], [5.766, 8.694, 12.083], [7.645, 11.757, 12.088], [3.887, 11.757, 12.088], [9.599, 3.176, 12.077], [0.001, 6.52, 13.004], [-1.654, 5.96, 14.088], [8.946, 8.311, 12.029], [1.651, 5.95, 14.091], [0.006, 7.995, 12.968]], "held_atoms": [0, 1, 2, 3, 4, 5, 6, 7, 8, 9, 10, 11, 12, 13, 14, 15, 16, 17, 18, 19, 20, 21, 22, 23], "kicked_atoms": [87], "direction_of_the_kick": [0, 0, 1], "moves_of_over_0.2_Å_by_the_end_of_the_trial_at_4.086_eV": {"Si 83": [0.0, 0.16, 0.19], "H 87": [-0.01, -0.78, 3.48]}}, "run_times": ["r²SCAN relaxation in VASP (88 atoms): 286 s on 32 vCPUs (Intel Xeon).", "single point in VASP (r²SCAN), 6 runs (87 to 88 atoms): 65 to 438 s each on 32 vCPUs (AMD EPYC, Intel Xeon).", "single points of a free atom or molecule in VASP, in several spin states (r²SCAN) (1 atoms): 19 s on 16 vCPUs (Intel Xeon).", "a leg of a r²SCAN trajectory in VASP, 3 runs (88 atoms): 2,113 to 3,448 s each on 32 vCPUs (AMD EPYC, Intel Xeon).", "single points in VASP (r²SCAN, r²SCAN+rVV10, PBEsol, RPBE), 2 runs (87 to 88 atoms): 126 to 453 s each on 32 vCPUs (AMD EPYC).", "single points of a free atom or molecule in VASP, in several spin states (r²SCAN, r²SCAN+rVV10, PBEsol, RPBE) (1 atoms): 44 s on 16 vCPUs (Intel Xeon).", "r²SCAN single point in VASP, with Bader's charges by critic2 (88 atoms): 90 s on 32 vCPUs (Intel Xeon).", "single points in VASP (r²SCAN, HSE06), 2 runs (87 to 88 atoms): 581 to 1,645 s each on 32 vCPUs (AMD EPYC, Intel Xeon).", "single points of a free atom or molecule in VASP, in several spin states (r²SCAN, HSE06) (1 atoms): 64 s on 16 vCPUs (AMD EPYC)."]}